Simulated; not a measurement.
{"formula": "Ca2Ag3Au", "space_group": "Cm", "property": "surface energy and work function", "of": {"face": "(0 0 1)", "terminations": ["Ag, with CaAg at 1.04 Å beneath it as cut", "Ag, with CaAu at 1.06 Å beneath it as cut"]}, "method": {"name": "r²SCAN on a slab", "program": "dft", "known_error": "In our r²SCAN tests, work functions were 0.2 eV too low on average and up to 0.7 (37 faces of 16 crystals), and five elements' mean surface energies within 21% of measurement; compounds' are untested."}, "notes": ["The surface stress is rough: in our test on one face of a metal, it went from 0.8 to 1.9 N/m with the mesh and the thickness.", "The cut breaks 20.0 Ca–Ag (3.21 to 3.47 Å), 8.0 Ag–Ag (2.74 to 2.87 Å), 4.0 Ag–Au (2.91 Å), 4.0 Ca–Au (3.55 Å) and 4.0 Ca–Ca (3.72 Å) bonds per nm², for the two new faces together.", "The slab's two sides differ, so its energy and stress are their means, and any pair of numbers is in the order of the terminations.", "The slab is bare and stoichiometric. A learned potential (PET-OMat) chose its cut and starting positions, from which r²SCAN relaxed it, with its middle held. A reconstruction may have been missed, and no other thickness was tried.", "The values leave out spin–orbit coupling."], "values": {"mean_surface_energy_J_per_m2": 0.77, "work_function_eV": [3.6, 3.62], "mean_tensile_surface_stress_averaged_over_directions_N_per_m": 0.4, "outer_atoms_move_out_from_slab_middle_A": [{"Ag": -0.24}, {"Ag": -0.23}]}, "structure": {"cell": {"a": 10.769, "b": 4.649, "c": 7.194, "beta": 130.66}, "sites": [["Ca", "2a", 0, 0, 0], ["Ca", "2a", 0.0924, 0, 0.596], ["Ag", "2a", 0.3808, 0, 0.5847], ["Ag", "2a", 0.385, 0, 0.1902], ["Ag", "2a", 0.7072, 0, 0.3999], ["Au", "2a", 0.7056, 0, 0.9933]], "relaxed_in": "r²SCAN", "starting_structure": "a calculated one from the Open Quantum Materials Database", "slab": {"atoms": 18, "thickness_A": 16.4, "surface_cell": {"a": 4.65, "b": 5.86, "gamma": 113.3}}}, "ground_state": {"method": "r²SCAN", "program": "dft", "energy_above_hull_meV_per_atom": 21, "magnetic_order": "none"}, "notes_on_the_results": {"notes": ["Another cut of this face gives 0.75 J/m², as the mean of its two sides."]}, "run_times": {"this_property": ["The learned potential PET-OMat, first guess at the structure, which DFT may not use (6 atoms): 10 s on 4 vCPUs (AMD EPYC).", "The learned potential PET-OMat, screening and relaxations of candidate slabs, 4 runs (at most 112 atoms): from 29 s (1 face) to 4.2 min (14 faces) on 16 vCPUs (AMD EPYC), summing to 6.1 min.", "r²SCAN relaxation in a fixed cell, 5 runs (cell with vacuum, 4 steps): from 39 s (18 atoms, 64 k-points) to 1.9 min (30 atoms, 30 k-points) on 16 vCPUs (Intel Xeon), summing to 5.3 min.", "r²SCAN single point, 8 runs: from 33 s (6 atoms, 12×12×12 k-mesh) to 2.7 min (30 atoms, 56 k-points, cell with vacuum) on 16 vCPUs (Intel Xeon), summing to 11 min.", "Together these used 6.0 vCPU-hours.", "These runs were for 5 cuts of its faces together."]}}